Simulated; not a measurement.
{"formula": "Ca2MnRh4P3", "space_group": "P-4m2", "property": "orbital make-up of the electronic states", "method": {"name": "r²SCAN, with Löwdin's projections of the states", "program": "our DFT code", "known_error": "In our tests on 61 crystals, our DFT code and VASP agreed within 0.05 eV on a centre and 1 point on a share nine times in ten, but another choice of orbitals often changes a share by 10 to 60% of itself, and typically moves a centre by 0.1 eV, or by 0.3 for an early metal's d and 0.7 for a metal's p."}, "notes": ["Our DFT code projects the states on free atoms' orbitals, made orthogonal by Löwdin's method, and our own script averages over energy, so counts and shares are approximate.", "A shell's centre is the mean energy of the middle 80% of its filled states, over all its element's atoms, and its marks are the means around their 10% and 90% points. Its count includes its share of the bonds, so a formally empty shell has one too.", "Energies are from the Fermi level, and states are counted down to −12 eV, or −17 for P 3p. A shell may have gaps between its marks, so its centre is a mean and needn't be a level. Weight in a distant band can pull a mark far out, and the centre too.", "Densities of states are of both spins, and are converged to about 5%, except beside narrow peaks and in dips. Those at the Fermi level are averaged over about 0.1 eV, so beside a steep edge they take in its tail.", "The rest of the states lies in shells that aren't named, such as most elements' outer s, or in no orbital, as between the atoms. Most metals' empty p shells aren't projected on, so their neighbours' counts and shares take in part of that weight.", "The empty d shell of Ca is projected on for the shares, and not for the counts.", "The d shell of Ca is wide enough to take in part of the neighbours' states, so its weight at the Fermi level can be too high.", "The remaining notes are on the crystal's structure and ground state.", "r²SCAN can give a metal moments that are too large, or that the real one lacks, and can choose the wrong order."], "values": {"filled_shells": {"Mn 3d": {"electrons_per_atom": 5.6, "centre_eV": -2.91, "lower_mark_eV": -4.7, "upper_mark_eV": -1.1}, "Rh 4d": {"electrons_per_atom": 8.5, "centre_eV": -3.18, "lower_mark_eV": -5.6, "upper_mark_eV": -1.2}, "P 3p": {"electrons_per_atom": 3.8, "centre_eV": -4.59, "lower_mark_eV": -6.3, "upper_mark_eV": -0.9}}, "states_at_the_fermi_level_per_eV_per_atom": 0.35, "mean_states_per_eV_per_atom_in_ranges_from_the_fermi_level": {"−1.5 to 0 eV": 0.56, "−0.3 to 0 eV": 0.54, "0 to 0.3 eV": 0.25, "0 to 1.5 eV": 0.45}, "shares_at_the_fermi_level_percent": {"Rh 4d": 39, "P 3p": 29, "Ca 3d": 14, "Mn 3d": 6, "the rest": 11}, "states_at_the_fermi_level_per_eV_per_atom_of_its_element": {"Ca 3d": 0.24, "Mn 3d": 0.23, "Rh 4d": 0.35, "P 3p": 0.34}}, "structure": {"cell": {"a": 4.043, "c": 9.888}, "sites": [["Ca", "2g", 0, 0.5, 0.2501], ["Mn", "1a", 0, 0, 0], ["Rh", "1c", 0.5, 0.5, 0.5], ["Rh", "1d", 0, 0, 0.5], ["Rh", "2g", 0, 0.5, 0.8638], ["P", "1b", 0.5, 0.5, 0], ["P", "2g", 0, 0.5, 0.6335]], "relaxed_in": "r²SCAN", "starting_structure": "a calculated one from the Alexandria database"}, "ground_state": {"method": "r²SCAN", "program": "our DFT code", "energy_above_hull_meV_per_atom": 30, "magnetic_order": "antiferromagnetic"}, "notes_on_the_results": {"notes": ["Within 1.5 eV of the Fermi level the density of states, per eV and atom and averaged over about 0.1 eV, is highest (0.77) at −1.45 eV. Within 1.5 eV of the Fermi level it is lowest (0.23) at +0.20 eV."]}, "run_times": {"this_property": ["Our DFT code, r²SCAN single point with density of states, 2 runs (20 atoms, 7×7×7 k-mesh, 12×12×12 k-mesh for the density of states, spin-polarised): 3.6 to 5.6 min each on 16 vCPUs.", "Of these, the runs added for the analysis of the shells (methods run: r²SCAN) used 58 vCPU-minutes.", "Of these, the runs added for the analysis of the Fermi level (methods run: r²SCAN) used 90 vCPU-minutes.", "A calculation may also rest on runs that weren't added for it."]}}